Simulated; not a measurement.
{"molecule": "NCl2Br", "what": "The cross section and rate for the ionisation of bromodichloroamine by electrons, with its polarisability, in the gas", "formula": "BrCl2N", "about": "Each species is calculated as one molecule in vacuum, in its lowest form found. Molecules are chosen to fill series, and some have never been made.", "series": ["The ions of MCl2Br, in the gas", "The ions of NBrX2, in the gas", "The ions of NCl2X, in the gas", "The ions of NClₙBr, in the gas", "The ions of NCl₃₋ₙBrₙ, in the gas"], "method": {"structure": "The lowest form found of the neutral, a singlet, from starts that the learned potential OrbMol-v2 proposed. It was relaxed in ωB97X-D3(BJ), in PySCF.", "cross_section": "The binary-encounter-Bethe (BEB) model of Kim and Rudd (Phys. Rev. A 50, 3954), a formula with no fitted constant, on the binding and kinetic energies of Hartree–Fock orbitals from PySCF 2.15.1. Those are in def2-TZVP. The level with the largest share (93%) of the orbital that ωB97X-D3(BJ)'s ion lacks is moved to ωB97M-V's vertical ionisation energy, as is any that lies above that, and the others keep Hartree–Fock's energies, which are often too deep. The rates depend strongly on those levels, so they're rougher than the peak. It's the total over all the ions that a collision gives, but leaves out excitation followed by autoionisation. Orbitals of like energies are listed together. Atoms beyond Ne have that basis uncontracted, and SBKJC core potentials, after Huo and Kim (Chem. Phys. Lett. 319, 576). Ionisation from those cores is left out.", "on_G₀W₀'s_levels": "The same sum, on ωB97X-D3(BJ)'s orbitals in that basis, with their binding energies from PySCF's G₀W₀ (density-fitted, by analytic continuation), and with no level moved. Each estimates a band of the photoelectron spectrum, without spin–orbit coupling, though beyond about 20 eV a real band often breaks up into satellites. Levels that DFT puts deeper than 40 eV only keep DFT's energies, and are marked so. A level's make-up is Löwdin's, in the free atoms' orbitals.", "dipole_and_polarisability": "ωB97M-V without its VV10 term, in PySCF, with all electrons in x2c-TZVPPall and diffuse functions. The polarisability is the electronic part alone, from the dipole in small static fields."}, "checks_against_measurements": ["On 13 measured peak cross sections of main-group molecules (etchants, CO2 and halides of Si, Ga, Ge and Sn), BEB on Hartree–Fock's levels is off by a mean of 1.54 Å² (20.6%), and it misses the limits that were set beforehand (20% in values, 50% in their differences, and 85% of those with the right sign). Its mean signed error is -9.8%, and its largest is 3.71 Å². Its differences between related molecules are 38% off, and 10 of the 11 that are clearly not zero have the right sign. On those 13, BEB on G₀W₀'s levels is off by 22.7%, and misses the limits too. On 7 more (alcohols, oxides of nitrogen and C2H2), which are too few to judge, the two are off by 12.5% and 20.6%, or 16.1% and 19.5% with a rough value for SiMe4.", "The rates, and the cross sections away from the peak, aren't checked.", "On 240 measured photoelectron bands up to 20 eV, of 50 small closed-shell molecules with no metal (matched in order), G₀W₀ is off by a mean of 0.24 eV (1.6%) and at most 1.0 eV, which passes the limit of 3% that was set beforehand. On 58 measured first bands of closed shells, many with heavy atoms, G₀W₀ is off by a mean of 0.15 eV (1.3%) and at most 0.5 eV, which passes the limit of 3% that was set beforehand. Radicals' aren't checked.", "On 16 measured polarisabilities (of hydrides, halides, three metallocenes and OsO4), ωB97M-V is off by a mean of 0.31 Å³ (3.6%), which passes the limit of 6% that was set beforehand, as do its trends. Its mean signed error is -2.2%, and its largest is 0.93 Å³. Its differences between related molecules are 11% off, and 23 of the 23 that are clearly not zero have the right sign."], "vertical_ionisation_energy_eV": {"ωB97M-V": 10.1, "PBE0-D3(BJ)": 9.97, "r²SCAN-D4": 9.87, "B2GP-PLYP-D3(BJ)": 10.1, "CCSD(T)": 10.17}, "Hartree–Fock_orbitals_[binding_eV,kinetic_eV,electrons]": [[11.1, 35.1, 2, "moved to the ionisation energy"], [11.8, 22.2, 2], [12.1, 24.0, 2], [12.8, 26.3, 2], [13.7, 24.1, 4], [17.3, 29.5, 4], [17.7, 31.0, 2], [25.0, 34.3, 2], [29.4, 16.4, 2], [30.6, 17.1, 2], [36.0, 32.8, 2], [428.4, 602.5, 2]], "BEB_cross_section_Å²": {"12 eV": 0.257, "15 eV": 1.58, "20 eV": 4.2, "30 eV": 7.85, "50 eV": 10.9, "70 eV": 11.4, "100 eV": 11.1, "200 eV": 8.63, "500 eV": 4.99, "1000 eV": 3.0}, "its_peak": {"eV": 72, "Å²": 11.4}, "BEB_rate_coefficient_for_Maxwellian_electrons_m³_per_s": {"kT = 2 eV": {"value": 2.3e-16, "with_the_methods'_highest_and_lowest_ionisation_energies": [2.2e-16, 2.4e-16]}, "kT = 3 eV": {"value": 2.1e-15, "with_the_methods'_highest_and_lowest_ionisation_energies": [2.1e-15, 2.2e-15]}, "kT = 5 eV": {"value": 1.5e-14, "with_the_methods'_highest_and_lowest_ionisation_energies": [1.4e-14, 1.5e-14]}, "kT = 10 eV": {"value": 7.9e-14, "with_the_methods'_highest_and_lowest_ionisation_energies": [7.8e-14, 8e-14]}}, "on_G₀W₀'s_levels": {"G₀W₀_levels_[binding_eV,kinetic_eV,electrons,make-up]": [[10.3, 38.3, 2, "35% Cl 3p, 31% N 2p"], [11.2, 23.1, 2, "64% Br 4p, 36% Cl 3p"], [11.5, 23.0, 2, "61% Br 4p, 37% Cl 3p"], [12.1, 25.9, 2, "91% Cl 3p"], [12.9, 23.7, 4, "78% Cl 3p, 20% Br 4p"], [15.4, 29.8, 2, "44% N 2p, 40% Cl 3p"], [16.5, 30.0, 2, "36% N 2p, 29% Cl 3p"], [16.8, 32.0, 2, "50% Cl 3p, 34% N 2p"], [22.0, 35.3, 2, "40% Cl 3s, 24% N 2s"], [25.6, 16.4, 2, "63% Br 4s, 21% Cl 3s"], [26.4, 17.6, 2, "81% Cl 3s"], [30.7, 33.2, 2, "45% N 2s, 31% Cl 3s"], [396.8, 601.7, 2, "100% N 1s", "DFT's"]], "BEB_cross_section_Å²": {"12 eV": 0.339, "15 eV": 2.0, "20 eV": 4.98, "30 eV": 8.98, "50 eV": 12.2, "70 eV": 12.7, "100 eV": 12.2, "200 eV": 9.41, "500 eV": 5.4, "1000 eV": 3.24}, "its_peak": {"eV": 70, "Å²": 12.7}, "BEB_rate_coefficient_for_Maxwellian_electrons_m³_per_s": {"kT = 2 eV": 2.8e-16, "kT = 3 eV": 2.5e-15, "kT = 5 eV": 1.7e-14, "kT = 10 eV": 9e-14}, "agreement": "Its first level, at 10.29 eV, is 2% above ωB97M-V's vertical ionisation energy without its spin–orbit shift. Its peak is 11% above that on Hartree–Fock's levels, and its rate at kT = 3 eV is 22% above theirs."}, "in_ωB97M-V": {"dipole_moment_D": 0.57, "mean_polarisability_Å³": 9.47}, "atoms_in_ωB97X-D3(BJ)_Å": "N 0.000 0.000 0.000; Cl 1.297 -0.892 -0.723; Cl 0.486 1.658 0.126; Br -0.290 -0.678 1.746", "run_times": ["ωB97X-D3(BJ) relaxations of a neutral species, with its vibrations, and its single points in four functionals and with spin–orbit coupling, and its ions at that structure, its Hartree–Fock orbitals and its dipole in small fields, in PySCF (4 atoms): 172 s on 4 vCPUs (AMD EPYC).", "ωB97X-D3(BJ) single points of a neutral and its cation, with the neutral's Hartree–Fock orbitals and G0W0 levels, in PySCF (4 atoms): 36 s on 4 vCPUs (AMD EPYC)."]}